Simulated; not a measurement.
{"formula": "SbAsTe3", "space_group": "Pnma", "property": "Bader charges", "method": {"name": "r²SCAN+rVV10, with Bader's analysis of the density", "program": "our DFT code", "known_error": "In our tests on over 100 crystals, our DFT code's and VASP's mean charges of an element differed by 0.01 e in the median, and by about 0.3 e at most, in perchlorates, where our DFT code's match a calculation with all the electrons."}, "notes": ["Sites are numbered by element in the order of the structure's list, and are given only where an element's atoms differ by 0.05 e or more.", "A Bader charge is not an oxidation state: in a salt it's usually smaller, and in an alloy it also counts how the atoms share the space.", "Our own script averages the atoms' charges, and gives any maximum of the density on a bond between two like atoms of a non-metal or metalloid to those atoms.", "The values leave out spin–orbit coupling.", "The remaining notes are on the crystal's structure and ground state.", "Without spin–orbit coupling, a narrow gap in r²SCAN+rVV10 of a compound of Sb, Te, Hg or Tl can be too wide as well as too narrow.", "With spin–orbit coupling a gap in r²SCAN+rVV10 is usually too narrow, so it needn't be nearer the real one than the gap without."], "caution": "The crystal's structure or ground state is in some doubt; see the notes after the results.", "values": {"mean_charges_e": {"Sb": 0.55, "As": 0.22, "Te": -0.26}, "charges_of_unlike_sites_e": {"Te1": -0.15, "Te2": -0.33, "Te3": -0.3}, "mean_basin_volumes_Å3": {"Sb": 29.0, "As": 20.1, "Te": 36.4}}, "structure": {"cell": {"a": 10.208, "b": 4.133, "c": 15}, "sites": [["Sb", "4c", 0.0382, 0.25, 0.1331], ["As", "4c", 0.1446, 0.25, 0.5488], ["Te", "4c", 0.0082, 0.25, 0.3818], ["Te", "4c", 0.1729, 0.25, 0.9683], ["Te", "4c", 0.2939, 0.25, 0.7107]], "relaxed_in": "r²SCAN+rVV10", "starting_structure": "a calculated one from the Alexandria database"}, "ground_state": {"method": "r²SCAN+rVV10", "program": "our DFT code", "energy_above_hull_meV_per_atom": 11, "magnetic_order": "none"}, "notes_on_the_results": {"notes": ["The remaining notes are on the crystal's structure and ground state.", "The ground state's band edges weren't searched for again with spin–orbit coupling, so its gap with that may be too wide."]}, "run_times": {"this_property": ["Our DFT code, r²SCAN+rVV10 single point with Bader charges (20 atoms, 60 k-points): 28 s on 16 vCPUs (AMD EPYC)."]}}